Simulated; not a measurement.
{"formula": "Y7Cu3", "space_group": "P6_3mc", "property": "orbital make-up of the electronic states", "method": {"name": "r²SCAN, with Löwdin's projections of the states", "program": "our DFT code", "known_error": "In our tests on 61 crystals, our DFT code and VASP agreed within 0.05 eV on a centre and 1 point on a share nine times in ten, but another choice of orbitals often changes a share by 10 to 60% of itself, and typically moves a centre by 0.1 eV, or by 0.3 for an early metal's d and 0.7 for a metal's p."}, "notes": ["Our DFT code projects the states on free atoms' orbitals, made orthogonal by Löwdin's method, and our own script averages over energy, so counts and shares are approximate.", "A shell's centre is the mean energy of the middle 80% of its filled states, over all its element's atoms, and its marks are the means around their 10% and 90% points. Its count includes its share of the bonds, so a formally empty shell has one too.", "Energies are from the Fermi level, and states are counted down to −12 eV, or −17 for Y 4d. A shell may have gaps between its marks, so its centre is a mean and needn't be a level. Weight in a distant band can pull a mark far out, and the centre too.", "Densities of states are of both spins, and are converged to about 5%, except beside narrow peaks and in dips. Those at the Fermi level are averaged over about 0.1 eV, so beside a steep edge they take in its tail.", "The rest of the states lies in shells that aren't named, such as most elements' outer s, or in no orbital, as between the atoms. Most metals' empty p shells aren't projected on, so their neighbours' counts and shares take in part of that weight.", "The d shell of Y is wide enough to take in part of the neighbours' states, so its weight in the filled states and at the Fermi level can be too high.", "The remaining notes are on the crystal's structure and ground state.", "r²SCAN can give a metal moments that are too large, or that the real one lacks, and can choose the wrong order."], "values": {"filled_shells": {"Y 4d": {"electrons_per_atom": 2.1, "centre_eV": -1.28, "lower_mark_eV": -3.5, "upper_mark_eV": -0.2}, "Cu 3d": {"electrons_per_atom": 9.7, "centre_eV": -3.38, "lower_mark_eV": -3.6, "upper_mark_eV": -3.2}}, "states_at_the_fermi_level_per_eV_per_atom": 0.83, "mean_states_per_eV_per_atom_in_ranges_from_the_fermi_level": {"−1.5 to 0 eV": 0.81, "−0.3 to 0 eV": 1.05, "0 to 0.3 eV": 0.93, "0 to 1.5 eV": 1.06}, "shares_at_the_fermi_level_percent": {"Y 4d": 79, "Cu 3d": 2, "the rest": 19}, "states_at_the_fermi_level_per_eV_per_atom_of_its_element": {"Y 4d": 0.94, "Cu 3d": 0.054}}, "structure": {"cell": {"a": 9.863, "c": 6.315}, "sites": [["Y", "2b", "1/3", "2/3", 0], ["Y", "6c", 0.1271, 0.8729, 0.1787], ["Y", "6c", 0.46, 0.54, 0.5002], ["Cu", "6c", 0.1901, 0.8099, 0.76]], "relaxed_in": "r²SCAN", "starting_structure": "a calculated one from the Alexandria database"}, "ground_state": {"method": "r²SCAN", "program": "our DFT code", "energy_above_hull_meV_per_atom": 31, "magnetic_order": "ferromagnetic"}, "notes_on_the_results": {"notes": ["Within 1.5 eV of the Fermi level the density of states, per eV and atom and averaged over about 0.1 eV, is highest (1.30) at +0.35 eV. Within 1.5 eV of the Fermi level it is lowest (0.47) at −1.10 eV."]}, "run_times": {"this_property": ["Our DFT code, r²SCAN single point with density of states (20 atoms, 96 k-points, 704-point k-mesh for the density of states, spin-polarised): 3.0 min on 16 vCPUs (AMD EPYC)."]}}